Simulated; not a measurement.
{"formula": "MnFeCoGe", "space_group": "F-43m", "property": "orbital make-up of the electronic states", "method": {"name": "r²SCAN, with Löwdin's projections of the states", "program": "our DFT code", "known_error": "In our tests on 61 crystals, our DFT code and VASP agreed within 0.05 eV on a centre and 1 point on a share nine times in ten, but another choice of orbitals often changes a share by 10 to 60% of itself, and typically moves a centre by 0.1 eV, or by 0.3 for an early metal's d and 0.7 for a metal's p."}, "notes": ["Our DFT code projects the states on free atoms' orbitals, made orthogonal by Löwdin's method, and our own script averages over energy, so counts and shares are approximate.", "A shell's centre is the mean energy of the middle 80% of its filled states, over all its element's atoms, and its marks are the means around their 10% and 90% points. Its count includes its share of the bonds, so a formally empty shell has one too.", "Energies are from the Fermi level, and states are counted down to −12 eV, or −17 for Ge 4s and Ge 4p. A shell may have gaps between its marks, so its centre is a mean and needn't be a level. Weight in a distant band can pull a mark far out, and the centre too.", "Densities of states are of both spins, and are converged to about 5%, except beside narrow peaks and in dips. Those at the Fermi level are averaged over about 0.1 eV, so beside a steep edge they take in its tail.", "The rest of the states lies in shells that aren't named, such as most elements' outer s, or in no orbital, as between the atoms. Most metals' empty p shells aren't projected on, so their neighbours' counts and shares take in part of that weight.", "The remaining notes are on the crystal's structure and ground state.", "r²SCAN puts the magnetic metals Cr, Fe and Co too low in energy beside many of their compounds, so one that has been made can seem unstable, most of all where that element is among its competing phases.", "r²SCAN can give a metal moments that are too large, or that the real one lacks, and can choose the wrong order."], "structure": {"cell": {"a": 5.789}, "sites": [["Mn", "4a", 0, 0, 0], ["Fe", "4c", 0.25, 0.25, 0.25], ["Co", "4b", 0.5, 0.5, 0.5], ["Ge", "4d", 0.75, 0.75, 0.75]], "relaxed_in": "r²SCAN", "starting_structure": "a calculated one from the Open Quantum Materials Database"}, "values": {"filled_shells": {"Mn 3d": {"electrons_per_atom": 5.9, "centre_eV": -2.42, "lower_mark_eV": -4.8, "upper_mark_eV": -0.5}, "Fe 3d": {"electrons_per_atom": 6.8, "centre_eV": -2.63, "lower_mark_eV": -4.7, "upper_mark_eV": -1.0}, "Co 3d": {"electrons_per_atom": 7.9, "centre_eV": -2.49, "lower_mark_eV": -4.5, "upper_mark_eV": -1.0}, "Ge 4s": {"electrons_per_atom": 1.4, "centre_eV": -10.21, "lower_mark_eV": -11.5, "upper_mark_eV": -5.7}, "Ge 4p": {"electrons_per_atom": 3.4, "centre_eV": -4.68, "lower_mark_eV": -6.8, "upper_mark_eV": -1.8}}, "states_at_the_fermi_level_per_eV_per_atom": 0.86, "mean_states_per_eV_per_atom_in_ranges_from_the_fermi_level": {"−1.5 to 0 eV": 0.86, "−0.3 to 0 eV": 0.96, "0 to 0.3 eV": 0.67, "0 to 1.5 eV": 0.62}, "shares_at_the_fermi_level_percent": {"Mn 3d": 38, "Co 3d": 28, "Fe 3d": 19, "Ge 4p": 7, "Ge 4s": 1, "the rest": 7}, "states_at_the_fermi_level_per_eV_per_atom_of_its_element": {"Mn 3d": 1.29, "Fe 3d": 0.64, "Co 3d": 0.97, "Ge 4s": 0.038, "Ge 4p": 0.23}}, "ground_state": {"method": "r²SCAN", "program": "our DFT code", "energy_above_hull_meV_per_atom": 158, "magnetic_order": "ferromagnetic"}, "notes_on_the_results": {"notes": ["Within 1.5 eV of the Fermi level the density of states, per eV and atom and averaged over about 0.1 eV, is highest (2.48) at the lower end of that range. Within 1.5 eV of the Fermi level it is lowest (0.36) at −0.80 eV.", "The remaining notes are on the crystal's structure and ground state.", "Another structure of this formula, one from the Materials Project in space group F-43m too but with its atoms arranged differently, lies 30 meV per atom below the crystal."]}, "run_times": {"this_property": ["Our DFT code, r²SCAN single point with density of states (4 atoms, 11×11×11 k-mesh, 20×20×20 k-mesh for the density of states, spin-polarised): 93 s on 4 vCPUs (Intel Xeon)."]}}